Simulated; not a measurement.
{"formula": "Ba2Mg2P3", "space_group": "C2/m", "property": "orbital make-up of the electronic states", "method": {"name": "r²SCAN+rVV10, with Löwdin's projections of the states", "program": "our DFT code", "known_error": "In our tests on 61 crystals, our DFT code and VASP agreed within 0.05 eV on a centre and 1 point on a share nine times in ten, but another choice of orbitals often changes a share by 10 to 60% of itself, and typically moves a centre by 0.1 eV, or by 0.3 for an early metal's d and 0.7 for a metal's p."}, "notes": ["Our DFT code projects the states on free atoms' orbitals, made orthogonal by Löwdin's method, and our own script averages over energy, so counts and shares are approximate.", "A shell's centre is the mean energy of the middle 80% of its filled states, over all its element's atoms, and its marks are the means around their 10% and 90% points. Its count includes its share of the bonds, so a formally empty shell has one too.", "Energies are from the valence-band top, and states are counted down to −17 eV. A shell may have gaps between its marks, so its centre is a mean and needn't be a level. Weight in a distant band can pull a mark far out, and the centre too.", "The shares of the highest filled and the lowest empty state are means over any states that are degenerate with them. Those within 0.3 eV can differ, since a flatter band nearby can outweigh that state.", "The rest of the states lies in shells that aren't named, such as most elements' outer s, or in no orbital, as between the atoms. Most metals' empty p shells aren't projected on, so their neighbours' counts and shares take in part of that weight.", "The empty d shell of Ba is projected on for the shares, and not for the counts.", "The d shell of Ba is wide enough to take in part of the neighbours' states, so its weight in the filled states can be too high.", "These states are calculated without spin–orbit coupling, which would split Ba 5p."], "caution": "The crystal's structure or ground state is in some doubt; see the notes after the results.", "values": {"filled_shells": {"Ba 5p": {"electrons_per_atom": 6.0, "centre_eV": -13.38, "lower_mark_eV": -13.8, "upper_mark_eV": -12.5}, "P 3p": {"electrons_per_atom": 4.8, "centre_eV": -2.19, "lower_mark_eV": -4.1, "upper_mark_eV": -0.9}}, "shares_within_0.3_eV_of_the_valence_band_top_percent": {"P 3p": 75, "Ba 5d": 21, "the rest": 4}, "shares_within_0.3_eV_of_the_conduction_band_bottom_percent": {"Ba 5d": 64, "P 3p": 18, "the rest": 17}, "shares_of_the_highest_filled_state_percent": {"P 3p": 81, "Ba 5d": 16, "the rest": 3}, "shares_of_the_lowest_empty_state_percent": {"Ba 5d": 71, "P 3p": 13, "the rest": 16}}, "structure": {"cell": {"a": 16.859, "b": 4.404, "c": 12.361, "beta": 126.41}, "sites": [["Ba", "4i", 0.1146, 0, 0.4621], ["Ba", "4i", 0.2272, 0, 0.8285], ["Mg", "4i", 0.0859, 0, 0.1501], ["Mg", "4i", 0.4644, 0, 0.1821], ["P", "4i", 0.1073, 0, 0.9564], ["P", "4i", 0.3529, 0, 0.7095], ["P", "4i", 0.4385, 0, 0.3881]], "relaxed_in": "r²SCAN+rVV10", "starting_structure": "a calculated one from the Alexandria database"}, "ground_state": {"method": "r²SCAN+rVV10", "program": "our DFT code", "energy_above_hull_meV_per_atom": 11, "magnetic_order": "none"}, "notes_on_the_results": {"notes": ["The highest energy at which Ba 5p holds most of the states is −13.00 eV, and the next band begins 1.75 eV above that.", "The remaining notes are on the crystal's structure and ground state.", "At its size, the gap in r²SCAN+rVV10 is typically 20 to 40% too narrow, by our tests, and can be under half the real one."]}, "run_times": {"this_property": ["Our DFT code, r²SCAN+rVV10 single point with density of states, 2 runs (14 atoms, 7×7×7 k-mesh, 14×14×14 k-mesh for the density of states): 2.2 min each on 16 vCPUs (AMD EPYC).", "Of these, the runs added for the analysis of the shells (methods run: r²SCAN+rVV10) used 35 vCPU-minutes.", "Of these, the runs added for the analysis of the band edges (methods run: r²SCAN+rVV10) used 35 vCPU-minutes.", "A calculation may also rest on runs that weren't added for it."]}}